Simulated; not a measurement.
{"film": "amorphous SiO₂", "guest": "Nb", "method": "Plane-wave PAW DFT in our DFT code, at Γ, in fixed periodic cells with one added atom of the guest. Many starts were proposed by a learned potential, and r²SCAN found every structure here, with a cutoff of 330 eV, coarse grids and a held total spin. Energies are single points at those structures, with a free spin and the program's search for lower electronic states, in r²SCAN, r²SCAN+rVV10 and PBEsol at 570 eV, and in HSE06 and DD-PBE0 at 510 eV. (The cutoffs are smooth, and the program's warnings quote their upper ends, 10% higher.) Another method may prefer another site, spin or path than r²SCAN's. DD-PBE0 is PBE0 with 1/ε∞ of exact exchange, here 0.47. A full shell with a wide gap was tested for a magnetic state only in r²SCAN. There is no spin–orbit coupling, and no thermal or zero-point term. A cell's highest filled and lowest empty Kohn–Sham levels are given where they lie at the guest, shifted for its images, which can put them outside the gap.", "cells": "The film is modelled by 6 periodic cells, with no surface, which were chosen from 12 for a low energy, a wide gap and few dangling bonds. First the learned potential PET-MAD-S 1.6 quenched them from the melt at a median rate of about 80 K/ps, with springs to keep hot anions from pairing. r²SCAN, in an earlier build of our DFT code, then aged each by keeping whichever of over 100 local disturbances lowered it, and r²SCAN+rVV10 relaxed it to zero stress. This record uses 4 of them.", "check_against_measurements": "We found no measured energy of solution or charge level to check these against. Ten ions' bonds in silica, two silicate glasses and As₂Se₃ were a mean of 3.7% from those in X-ray absorption, and mostly too long, which missed our mark of 3%. The measured ions have compensating charges nearby, which these lack, and six are in a glass of another composition.", "known_errors": "Cells scatter by a median 0.14 eV, and in 10 trials another seed's first search moved the stablest energy by a mean of 0.15 eV (each about 6% of a typical one), and at worst by 0.65 eV. In cells four times as large, 9 energies at charge +1 moved by a mean of 0.02 eV (about 1%), 16 at +2 by 0.10 eV (2%), and 10 at higher charges by 0.25 eV (5%), and at worst by 0.53 eV. About a tenth of charged sites have a potential that is centred away from the guest, and can be further off. VASP's r²SCAN, at the same structures, differed from 21 energies of solution by a mean of 0.04 eV (1.5%). A search twice as hard found a site over 0.1 eV lower for 16 of 81 charges, and ended that much higher for 3. Real films have rarer and deeper sites, and other defects, than a few small cells do, and their density may differ.", "film_alone": {"atoms_in_a_cell": {"O": 72, "Si": 36}, "density_g_per_cm3": 2.24, "r²SCAN_permittivity_at_Γ_as_a_median_of_three_cells": {"static": 3.82, "optical": 2.14}, "gap_at_Γ_eV": {"r²SCAN": 6.39, "r²SCAN+rVV10": 6.27, "PBEsol": 5.66, "HSE06": 7.5, "DD-PBE0": 10.58}}, "definitions": "An energy of solution is that of moving one atom from its own crystal (bcc Nb, relaxed in each semilocal method on a dense mesh), or from the vacuum, to the lowest site found in a cell. Any electrons go to or from the middle of that method's gap. A real contact sets another Fermi level, and each eV higher adds the charge × 1 eV, so a negative energy needn't mean that the metal dissolves. A charge is the whole cell's, and needn't be the guest's oxidation state. Its images are corrected by Kumagai and Oba's scheme. Charges from 0 to +3 were tried. A learned potential relaxed over 100 starts in a cell, in its voids and its bonds, and at each charge r²SCAN relaxed the lowest few and some others. The guest replaces no atom, so a slow reaction with the film could end lower. A charge has values only if r²SCAN leaves no loose electron, hole or spin in the film in at least half of the cells, though the film's own bonds may take up or give a pair of electrons. A level under 0 or over the gap lies in a band. Two of the film's atoms count as bonded up to 0.33 Å over their covalent radii's sum, unless both are Si, Ge, B or P and they share two or more N, O or C neighbours. A bond is listed as broken or made only if their distance also changes by over 0.5 Å, and a metal's contacts with metals, Si or Ge aren't listed.", "stablest_charge_at_mid-gap": {"r²SCAN": "+1", "r²SCAN+rVV10": "+1", "PBEsol": "+1", "HSE06": "+1", "DD-PBE0": "+2"}, "its_mean_energy_of_solution_eV": {"from_its_crystal": {"r²SCAN": 3.21, "r²SCAN+rVV10": 3.13, "PBEsol": 3.67}, "from_the_free_atom": {"r²SCAN": -3.21, "r²SCAN+rVV10": -3.63, "PBEsol": -4.04, "HSE06": -3.28, "DD-PBE0": -3.56}}, "references'_moments_μB": {"the_free_atom": 5.0}, "mean_charge_levels_over_the_valence_edge_eV": {"r²SCAN": {"+3/+2": 0.74, "+2/+1": 2.39, "+1/0": 3.99}, "r²SCAN+rVV10": {"+3/+2": 0.76, "+2/+1": 2.42, "+1/0": 3.99}, "PBEsol": {"+3/+2": 0.89, "+2/+1": 1.66, "+1/0": 3.57}, "HSE06": {"+3/+2": 1.6, "+2/+1": 3.25, "+1/0": 4.91}, "DD-PBE0": {"+3/+2": 3.32, "+2/+1": 5.5, "+1/0": 7.01}}, "methods_agree_on": {"the_stablest_charge": false, "the_sign_from_its_crystal": true, "the_sign_from_the_free_atom": true}, "by_charge": {"0": {"mean_from_its_crystal_eV": {"r²SCAN": 4.01, "r²SCAN+rVV10": 3.99, "PBEsol": 4.41}, "mean_from_the_free_atom_eV": {"r²SCAN": -2.41, "r²SCAN+rVV10": -2.77, "PBEsol": -3.29, "HSE06": -2.12, "DD-PBE0": -1.63}, "r²SCAN_lowest_sites": {"cell 1": {"from_its_crystal_eV": 4.3, "film's_bonds_changed": {"broken": {"Si–O": 1}}, "neighbours_Å": "O 2.05, O 2.33, O 2.36, O 2.41, Si 2.52", "guest's_Bader_charge_e": 1.24, "cell's_moment_μB": 3.0, "guest's_Hirshfeld_moment_μB": 2.35, "highest_filled_level": {"over_the_film's_valence_edge_eV": 4.45, "share_on_the_guest": 0.67}, "atoms_within_3.6_Å_of_the_guest_xyz": "O -0.89 0.43 1.79; O 0.24 -2.30 -0.29; O 0.58 -0.70 -2.17; O -0.11 2.39 0.31; Si 2.40 0.58 0.53; Si -0.56 1.98 1.91; Si 1.02 -2.22 -1.76; Si 0.59 0.62 -3.17; O 1.36 1.85 -2.51; O 2.83 1.98 -0.30; O -0.55 -2.67 2.21; Si -0.30 -3.41 0.82; O 3.53 -0.52 0.00"}, "cell 2": {"film's_bonds_changed": {"broken": {"Si–O": 2}}, "neighbours_Å": "O 1.92, O 1.95, Si 2.49, O 2.79", "guest's_Bader_charge_e": 1.56, "cell's_moment_μB": 3.0, "guest's_Hirshfeld_moment_μB": 2.09, "highest_filled_level": {"over_the_film's_valence_edge_eV": 3.83, "share_on_the_guest": 0.39}, "lowest_empty_level": {"over_the_film's_valence_edge_eV": 5.4, "share_on_the_guest": 0.29}, "atoms_within_3.6_Å_of_the_guest_xyz": "O 1.76 0.67 0.34; O -0.71 -1.08 -1.45; Si -0.69 -0.64 2.31; O 0.80 1.18 -2.40; O 0.66 2.97 -0.48; Si -2.22 -1.49 -1.74; Si 3.16 0.29 0.98; O -3.21 -0.81 -0.65; Si 0.77 2.77 -2.07"}, "cell 3": {"from_its_crystal_eV": 3.97, "film's_bonds_changed": {"broken": {"Si–O": 2}}, "neighbours_Å": "O 1.95, O 2.00, O 2.27, Si 2.29, O 2.73", "guest's_Bader_charge_e": 1.62, "cell's_moment_μB": 1.0, "guest's_Hirshfeld_moment_μB": 0.81, "highest_filled_level": {"over_the_film's_valence_edge_eV": 4.3, "share_on_the_guest": 0.4}, "lowest_empty_level": {"over_the_film's_valence_edge_eV": 5.63, "share_on_the_guest": 0.54}, "atoms_within_3.6_Å_of_the_guest_xyz": "O -1.03 -1.44 0.82; O 1.74 -0.58 -0.78; O -0.13 2.15 -0.72; Si 0.70 1.13 1.87; O -0.77 0.56 -2.55; Si 1.21 2.91 -0.04; Si -0.62 2.18 -2.30; Si 2.60 -1.89 -0.47; O 1.25 2.69 1.55; Si -1.69 -1.86 2.22; O 2.06 -2.56 0.92; O -2.95 -0.63 -1.59; O 2.46 2.28 -0.82"}, "cell 4": {"from_its_crystal_eV": 3.9, "film's_bonds_changed": {"broken": {"Si–O": 3}}, "neighbours_Å": "O 1.89, O 1.93, O 1.95, Si 2.58, O 2.78", "guest's_Bader_charge_e": 1.96, "cell's_moment_μB": 1.0, "guest's_Hirshfeld_moment_μB": 0.57, "highest_filled_level": {"over_the_film's_valence_edge_eV": 3.68, "share_on_the_guest": 0.41}, "lowest_empty_level": {"over_the_film's_valence_edge_eV": 4.85, "share_on_the_guest": 0.62}, "atoms_within_3.6_Å_of_the_guest_xyz": "O 1.31 -1.36 -0.06; O -1.05 0.05 -1.62; O 0.83 1.62 0.69; Si -1.51 -1.71 1.21; O -1.92 1.58 1.25; Si 1.97 -2.61 0.74; Si 2.11 2.58 0.50; Si -2.00 -0.63 -2.73; O -2.78 -0.88 1.90; Si -3.23 0.59 1.41"}}}, "+1": {"mean_from_its_crystal_eV": {"r²SCAN": 3.21, "r²SCAN+rVV10": 3.13, "PBEsol": 3.67}, "mean_from_the_free_atom_eV": {"r²SCAN": -3.21, "r²SCAN+rVV10": -3.63, "PBEsol": -4.04, "HSE06": -3.28, "DD-PBE0": -3.35}, "r²SCAN_lowest_sites": {"cell 1": {"from_its_crystal_eV": 3.55, "charge_correction_in_that_eV": 0.43, "film's_bonds_changed": {"broken": {"Si–O": 1}}, "neighbours_Å": "O 1.93, O 2.24, O 2.27, O 2.39, Si 2.58", "guest's_Bader_charge_e": 1.61, "cell's_moment_μB": 2.0, "guest's_Hirshfeld_moment_μB": 1.69, "highest_filled_level": {"over_the_film's_valence_edge_eV": 2.43, "share_on_the_guest": 0.72}, "lowest_empty_level": {"over_the_film's_valence_edge_eV": 3.48, "share_on_the_guest": 0.67}, "atoms_within_3.6_Å_of_the_guest_xyz": "O -0.79 0.41 1.71; O 0.58 -0.62 -2.07; O 0.26 -2.24 -0.30; O -0.09 2.37 0.30; Si 2.44 0.68 0.52; Si -0.55 2.00 1.91; Si 0.99 -2.21 -1.80; Si 0.58 0.63 -3.19; O 3.37 -0.50 -0.11; O 1.34 1.88 -2.55; O -0.54 -2.63 2.18; O 2.79 2.04 -0.35; Si -0.32 -3.39 0.80"}, "cell 2": {"charge_correction_in_that_eV": 0.42, "film's_bonds_changed": {"broken": {"Si–O": 2}}, "neighbours_Å": "O 1.89, O 1.90, O 2.25, O 2.58, Si 2.58", "guest's_Bader_charge_e": 1.95, "cell's_moment_μB": 2.0, "guest's_Hirshfeld_moment_μB": 1.38, "highest_filled_level": {"over_the_film's_valence_edge_eV": 2.41, "share_on_the_guest": 0.55}, "lowest_empty_level": {"over_the_film's_valence_edge_eV": 3.89, "share_on_the_guest": 0.39}, "atoms_within_3.6_Å_of_the_guest_xyz": "O 1.75 -0.66 0.31; O -0.87 -1.20 -1.19; O 0.43 2.19 -0.26; O 0.74 0.86 -2.32; Si -0.85 -0.73 2.33; Si 0.69 2.42 -1.90; Si 3.04 -0.04 1.03; Si -2.36 -1.66 -1.63; Si 0.35 3.39 0.93; O -1.04 3.01 1.58; O -3.37 -0.99 -0.56; O 3.16 1.54 0.76"}, "cell 3": {"from_its_crystal_eV": 3.15, "charge_correction_in_that_eV": 0.42, "film's_bonds_changed": {"broken": {"Si–O": 1}}, "neighbours_Å": "O 1.91, O 2.15, O 2.28, O 2.41, Si 2.50", "guest's_Bader_charge_e": 1.68, "cell's_moment_μB": 2.0, "guest's_Hirshfeld_moment_μB": 1.7, "highest_filled_level": {"over_the_film's_valence_edge_eV": 2.22, "share_on_the_guest": 0.69}, "lowest_empty_level": {"over_the_film's_valence_edge_eV": 3.75, "share_on_the_guest": 0.67}}, "cell 4": {"from_its_crystal_eV": 3.02, "charge_correction_in_that_eV": 0.44, "film's_bonds_changed": {"broken": {"Si–O": 1}}, "neighbours_Å": "O 1.90, O 2.36, O 2.37, O 2.43, O 2.46, Si 2.60", "guest's_Bader_charge_e": 1.65, "cell's_moment_μB": 2.0, "guest's_Hirshfeld_moment_μB": 1.61, "highest_filled_level": {"over_the_film's_valence_edge_eV": 2.46, "share_on_the_guest": 0.68}, "lowest_empty_level": {"over_the_film's_valence_edge_eV": 3.93, "share_on_the_guest": 0.69}, "atoms_within_3.6_Å_of_the_guest_xyz": "O 1.23 1.14 -0.88; O 1.69 -0.51 1.57; O -2.10 0.37 1.04; O -1.76 0.94 -1.38; O -0.62 -1.43 1.91; Si 0.52 -1.52 -2.04; Si 0.68 -0.95 2.79; Si -2.22 -1.07 1.89; Si -2.99 0.88 -0.28; Si 1.08 2.28 -2.02; O 2.10 -1.97 -2.00"}}}, "+2": {"mean_from_its_crystal_eV": {"r²SCAN": 4.01, "r²SCAN+rVV10": 3.84, "PBEsol": 4.84}, "mean_from_the_free_atom_eV": {"r²SCAN": -2.41, "r²SCAN+rVV10": -2.92, "PBEsol": -2.87, "HSE06": -2.78, "DD-PBE0": -3.56}, "r²SCAN_lowest_sites": {"cell 1": {"from_its_crystal_eV": 4.06, "charge_correction_in_that_eV": 1.64, "film's_bonds_changed": "none", "neighbours_Å": "O 2.24, O 2.27, O 2.30, O 2.37, O 2.43", "guest's_Bader_charge_e": 1.58, "cell's_moment_μB": 3.0, "guest's_Hirshfeld_moment_μB": 2.55, "highest_filled_level": {"over_the_film's_valence_edge_eV": 0.86, "share_on_the_guest": 0.8}, "lowest_empty_level": {"over_the_film's_valence_edge_eV": 2.78, "share_on_the_guest": 0.75}, "atoms_within_3.6_Å_of_the_guest_xyz": "O 0.28 -1.78 1.34; O 0.47 1.81 -1.28; O -1.62 0.08 -1.62; O -2.28 -0.09 0.65; O 2.26 -0.36 0.83; O 2.23 -0.02 -1.96; Si 1.21 1.08 -2.60; Si 1.94 -1.82 1.54; Si -3.04 0.32 -0.78; Si -1.12 -0.70 -3.01; O -1.06 3.23 0.32; Si 0.23 3.35 -0.63; O 0.17 0.18 -3.42; Si -2.65 -0.33 2.25; Si -0.90 -2.73 2.07"}, "cell 2": {"charge_correction_in_that_eV": 1.64, "film's_bonds_changed": "none", "neighbours_Å": "O 2.24, O 2.35, O 2.40, O 2.48, O 2.50, O 2.63", "guest's_Bader_charge_e": 1.59, "cell's_moment_μB": 3.0, "guest's_Hirshfeld_moment_μB": 2.56, "highest_filled_level": {"over_the_film's_valence_edge_eV": 0.88, "share_on_the_guest": 0.79}, "lowest_empty_level": {"over_the_film's_valence_edge_eV": 3.2, "share_on_the_guest": 0.75}}, "cell 3": {"from_its_crystal_eV": 4.2, "charge_correction_in_that_eV": 1.72, "film's_bonds_changed": "none", "neighbours_Å": "O 2.29, O 2.30, O 2.35, O 2.39, O 2.58", "guest's_Bader_charge_e": 1.6, "cell's_moment_μB": 3.0, "guest's_Hirshfeld_moment_μB": 2.63, "highest_filled_level": {"over_the_film's_valence_edge_eV": 0.57, "share_on_the_guest": 0.79}, "lowest_empty_level": {"over_the_film's_valence_edge_eV": 2.51, "share_on_the_guest": 0.77}, "atoms_within_3.6_Å_of_the_guest_xyz": "O 2.12 0.85 -0.04; O -0.38 1.17 1.94; O -0.62 1.19 -1.93; O 0.49 -0.99 -2.12; O -0.10 -1.20 2.29; Si -0.23 0.10 -3.14; Si 0.02 0.17 3.21; Si 3.28 -0.37 -0.18; O 0.97 3.06 0.90; Si -0.37 2.81 1.78; Si 2.37 2.51 0.31; O 3.05 -1.40 1.04; O 3.01 -1.15 -1.55"}, "cell 4": {"from_its_crystal_eV": 4.02, "charge_correction_in_that_eV": 1.67, "film's_bonds_changed": "none", "neighbours_Å": "O 2.25, O 2.26, O 2.28, O 2.28, O 2.50", "guest's_Bader_charge_e": 1.58, "cell's_moment_μB": 3.0, "guest's_Hirshfeld_moment_μB": 2.54, "highest_filled_level": {"over_the_film's_valence_edge_eV": 0.79, "share_on_the_guest": 0.8}, "lowest_empty_level": {"over_the_film's_valence_edge_eV": 2.69, "share_on_the_guest": 0.74}, "atoms_within_3.6_Å_of_the_guest_xyz": "O -0.63 1.08 1.87; O 0.73 -1.01 -1.89; O -2.12 -0.63 0.53; O 0.64 -2.17 0.25; O -0.48 2.45 -0.15; Si -1.50 2.29 1.13; Si 1.38 -2.40 -1.24; O -2.60 0.30 -1.79; Si -3.13 0.43 -0.28; O 0.17 1.20 -2.95; Si 0.26 -0.35 -3.36; O -1.91 -2.29 -1.72; O -2.88 1.84 0.46; Si 0.27 1.10 3.29; Si 0.05 -3.18 1.44; Si -2.57 -1.71 1.72"}}}, "+3": {"mean_from_its_crystal_eV": {"r²SCAN": 6.46, "r²SCAN+rVV10": 6.22, "PBEsol": 6.78}, "mean_from_the_free_atom_eV": {"r²SCAN": 0.04, "r²SCAN+rVV10": -0.54, "PBEsol": -0.92, "HSE06": -0.63, "DD-PBE0": -1.6}, "r²SCAN_lowest_sites": {"cell 1": {"from_its_crystal_eV": 6.6, "charge_correction_in_that_eV": 3.76, "film's_bonds_changed": "none", "neighbours_Å": "O 2.12, O 2.15, O 2.21, O 2.23, O 2.23, O 2.33, O 2.58", "guest's_Bader_charge_e": 2.08, "cell's_moment_μB": 2.0, "guest's_Hirshfeld_moment_μB": 1.61, "highest_filled_level": {"over_the_film's_valence_edge_eV": -0.85, "share_on_the_guest": 0.7}, "lowest_empty_level": {"over_the_film's_valence_edge_eV": 1.18, "share_on_the_guest": 0.69}, "atoms_within_3.6_Å_of_the_guest_xyz": "O -1.80 -0.94 0.61; O -1.43 1.56 -0.32; O 2.01 0.15 -0.90; O 1.09 1.85 0.59; O -0.69 0.16 -2.12; O 0.13 -0.87 2.16; O 0.11 -2.56 0.30; Si -0.87 -2.03 1.50; Si 2.15 1.81 -0.70; Si -1.66 1.50 -1.98; Si 2.41 -1.26 -1.78; Si -0.43 -1.23 -3.04; O 1.13 -1.51 -2.73; Si 0.55 2.66 2.00; Si -2.21 2.41 0.91; Si -3.30 -0.25 1.02; O 1.48 2.44 -2.00; O 0.66 1.51 3.10; O 2.50 -2.40 -0.64; Si 0.86 -0.05 3.45; O -1.37 -2.33 -2.35"}, "cell 3": {"from_its_crystal_eV": 6.38, "charge_correction_in_that_eV": 3.64, "film's_bonds_changed": "none", "neighbours_Å": "O 2.11, O 2.14, O 2.19, O 2.26, O 2.31, O 2.39, O 2.58", "guest's_Bader_charge_e": 2.08, "cell's_moment_μB": 2.0, "guest's_Hirshfeld_moment_μB": 1.66, "highest_filled_level": {"over_the_film's_valence_edge_eV": -0.84, "share_on_the_guest": 0.73}, "lowest_empty_level": {"over_the_film's_valence_edge_eV": 1.21, "share_on_the_guest": 0.66}, "atoms_within_3.6_Å_of_the_guest_xyz": "O -0.60 1.45 1.41; O -1.03 -1.62 -0.94; O 2.10 0.61 0.14; O 1.32 -1.19 -1.40; O -2.30 0.11 0.21; O -0.27 1.44 -1.88; O 0.71 -1.63 1.87; Si 0.02 -1.82 -2.24; Si 2.73 -0.77 -0.59; Si -2.28 1.19 1.50; Si -2.67 -1.33 -0.66; Si 2.50 2.27 0.04; Si 0.43 2.55 2.24; O -0.41 -0.77 -3.34; Si 0.26 3.06 -1.75; O 2.98 -1.86 0.56; O 1.78 2.79 -1.29; O 1.73 2.83 1.32; Si -0.30 0.84 -3.47; Si 1.86 -2.76 1.36"}, "cell 4": {"from_its_crystal_eV": 6.46, "charge_correction_in_that_eV": 3.6, "film's_bonds_changed": "none", "neighbours_Å": "O 2.11, O 2.20, O 2.22, O 2.25, O 2.35, O 2.42", "guest's_Bader_charge_e": 2.11, "cell's_moment_μB": 2.0, "guest's_Hirshfeld_moment_μB": 1.71, "highest_filled_level": {"over_the_film's_valence_edge_eV": -1.42, "share_on_the_guest": 0.77}, "lowest_empty_level": {"over_the_film's_valence_edge_eV": 0.14, "share_on_the_guest": 0.72}, "atoms_within_3.6_Å_of_the_guest_xyz": "O -1.55 -1.35 -0.46; O 1.28 1.47 -1.02; O 1.16 0.10 1.89; O -0.92 0.96 -1.82; O -0.93 1.31 1.72; O 0.62 -1.57 -1.73; Si 0.60 1.68 2.30; Si -0.83 -2.36 -1.63; Si 0.40 1.77 -2.44; O 1.26 2.66 1.20; O -3.08 -0.03 1.09; Si -3.21 -0.82 -0.33; Si 2.10 2.70 -0.19; O 2.70 -2.12 -0.46; Si -2.64 1.36 1.84; Si 2.30 -1.89 -1.98"}}}}, "doubts": ["Some of these results are doubtful; see the notes after them."], "notes_on_the_results": {"doubts": ["At charge 0, the cells' sites rank quite differently in DD-PBE0 than in r²SCAN, so the mean there is probably too high, and its levels unsure."]}, "run_times": ["the guest's starting places, by geometry alone, 4 runs: 9 to 14 s each on 4 vCPUs (AMD EPYC 9755).", "relaxations with a learned potential, and not DFT, 32 runs (109 atoms): 5 to 30 s each on one shared H100.", "relaxations at each charge, in r²SCAN at the searches' cutoff, in our DFT code, 4 runs (109 atoms): 180 to 229 s each on one H100.", "single points in r²SCAN, then r²SCAN+rVV10, then PBEsol, with the search for lower states, in our DFT code, 20 runs (108 to 109 atoms): 39 to 404 s each on 8 vCPUs (AMD EPYC, AMD EPYC 9755).", "single points in HSE06, then DD-PBE0, with the search for lower states, in our DFT code, 4 runs (108 atoms): 13 to 14 s each on one H200.", "relaxations at each charge, in r²SCAN at the searches' cutoff, in our DFT code, 3 runs (109 atoms): 786 to 1,511 s each on 4 vCPUs (AMD EPYC 9755).", "single points in HSE06, then DD-PBE0, with the search for lower states, in our DFT code, 16 runs (109 atoms): 31 to 64 s each on one H100.", "relaxations of the film with the guest taken out, in r²SCAN at the searches' cutoff, in our DFT code, 4 runs (108 atoms): 234 to 360 s each on 4 vCPUs (AMD EPYC 9755).", "the free atom in r²SCAN, in our DFT code (1 atoms): 62 s on 8 vCPUs (AMD EPYC).", "the free atom in r²SCAN+rVV10, in our DFT code (1 atoms): 88 s on 8 vCPUs (AMD EPYC).", "the free atom in PBEsol, in our DFT code (1 atoms): 135 s on 8 vCPUs (AMD EPYC).", "the free atom in HSE06, in our DFT code (1 atoms): 79 s on 8 vCPUs (AMD EPYC).", "the free atom in DD-PBE0, in our DFT code (1 atoms): 145 s on 8 vCPUs (AMD EPYC 9755).", "the guest's own crystal, relaxed in r²SCAN, in our DFT code (1 atoms): 11 s on 8 vCPUs (AMD EPYC).", "the guest's own crystal, relaxed in r²SCAN+rVV10, in our DFT code (1 atoms): 13 s on 8 vCPUs (AMD EPYC).", "the guest's own crystal, relaxed in PBEsol, in our DFT code (1 atoms): 10 s on 8 vCPUs (AMD EPYC)."]}